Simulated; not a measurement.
{"formula": "SrMnO3", "space_group": "C2/m", "property": "band gap", "method": {"name": "HSE06, without phonons or spin–orbit coupling", "program": "dft", "known_error": "In our tests on 44 magnetic insulators of 3d metals, HSE06 missed the measured gap, mostly an edge of absorption, by 0.7 eV on average, and was usually too wide."}, "notes": ["Whether the gap is direct is judged in the zone of the magnetic cell, which is twice as large as the crystal's primitive cell and folds its bands.", "Excitations within a partly filled d shell can absorb light far below this gap.", "The remaining notes are on the crystal's structure and ground state.", "r²SCAN+U can choose the wrong magnetic order, or give one to a crystal that really has none."], "structure": {"cell": {"a": 9.588, "b": 5.455, "c": 4.857, "beta": 99.94}, "sites": [["Sr", "4i", 0.3324, 0, 0.2635], ["Mn", "2a", 0, 0, 0], ["Mn", "2c", 0, 0, 0.5], ["O", "4i", 0.1545, 0, 0.806], ["O", "8j", 0.0775, 0.2311, 0.2795]], "relaxed_in": "r²SCAN+U (U = 1.7 eV on Mn)", "starting_structure": "a calculated one from the Alexandria database"}, "values": {"band_gap_eV": 3.93, "gap_type": "indirect, but nearly direct", "least_direct_gap_eV": 3.96, "sizes_of_the_largest_moments_within_atomic_spheres_μB": {"Mn": 2.57}}, "measured": ["Measured on SrMnO3 (4H hexagonal perovskite, P63/mmc): band gap 2.5 eV (film, UV-Vis transmission).", "Measured on SrMnO3 (cubic perovskite, Pm-3m): ordered moment 2.6 μB (for Mn).", "Measured on SrMnO3 (Pm-3m): ordered moment 2.6 μB (for Mn, 77 K, neutron diffraction)."], "ground_state": {"method": "r²SCAN+U", "program": "dft", "energy_above_hull_meV_per_atom": 44, "band_gap_eV": 2.81, "magnetic_order": "antiferromagnetic"}, "notes_on_the_results": {"notes": ["The remaining notes are on the crystal's structure and ground state.", "The crystal lies 44 meV per atom above another structure of this formula, one from the Materials Project in space group C222_1."]}, "run_times": {"this_property": ["HSE06 single point with band energies (20 atoms, 32 k-points, bands at 5 k-points, spin-polarised): 92 s on 16 vCPUs (Intel Xeon)."]}}